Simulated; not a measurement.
{"formula": "FrFeF6", "space_group": "R-3m", "property": "relaxed structure and formation energy", "method": {"name": "r²SCAN+U (U = 2.5 eV on Fe)", "program": "dft", "known_error": "On oxides and halides with a U in our tests, it missed measured formation enthalpies by 0.03 eV per atom and volumes by 1% on average."}, "notes": ["DFT took every step of the relaxation. No distortion of lower symmetry was looked for, except any that an order of spins or orbitals brings, so the crystal may be unstable against one.", "The values with spin–orbit coupling rest on a further run, with no atom moved and the spins started along c. All the others leave it out.", "The hull is built from a list of measured and predicted phases of these elements, in the same method. Most of those were relaxed by a learned potential and then loosely by DFT, which in a few left the potential's cell as it was.", "The energies of the metals with a U, and of O₂, F₂ and Cl₂, each have a shift that is fitted to measured formation enthalpies.", "In our tests on fluorides of Cr and Co, the method favoured the metal's higher valence by about 0.2 eV per metal atom, which bears on the energy above the hull.", "The formation energy is relative to bcc Fr (a calculated form, as the solid has never been made), Fe's fitted energy and F₂'s fitted energy.", "Our list of phases has no other structure of this formula, so none was compared.", "Nearly all the compounds of Fr from which the hull is built are copies of like elements' compounds, so a missing competing phase is likelier than usual.", "Francium has no stable isotope, so this crystal is radioactive.", "Its gap is called direct or indirect in the zone of the magnetic cell, which is twice as large as the crystal's primitive cell and folds its bands.", "In our tests on five chlorides and bromides, the gap in r²SCAN with a U was up to 1.5 eV too narrow. We have tested no fluoride, whose gap may be several eV too narrow.", "With spin–orbit coupling a gap in r²SCAN+U is usually too narrow, so it needn't be nearer the real one than the gap without.", "r²SCAN+U can choose the wrong magnetic order, or give one to a crystal that really has none."], "structure": {"cell": {"a": 7.926, "c": 8.006}, "sites": [["Fr", "3a", 0, 0, 0], ["Fe", "3b", 0, 0, 0.5], ["F", "18h", 0.1041, 0.8959, 0.6276]], "relaxed_in": "r²SCAN+U (U = 2.5 eV on Fe)", "before_relaxation": {"source": "a guess, made by putting other elements into another crystal's structure, with its cell estimated from like compounds, by learned potentials and a fit to DFT's volumes", "space_group": "R-3m", "cell": {"a": 7.856, "c": 7.807}, "sites": [["Fr", "3a", 0, 0, 0], ["Fe", "3b", 0, 0, 0.5], ["F", "18h", 0.1063, 0.8937, 0.6326]]}}, "values": {"formation_energy_eV_per_atom": -2.25, "energy_above_hull_meV_per_atom": 0, "band_gap_eV": 2.61, "gap_is_direct": false, "least_direct_gap_eV": 2.63, "density_g_per_cm3": 4.49, "volume_Å3_per_atom": 18.15, "magnetic_order": "antiferromagnetic", "kind_of_order_is_decided_in_this_method": true, "net_moment_μB_per_formula_unit": 0.0, "formation_energy_with_spin_orbit_eV_per_atom": -2.251, "band_gap_with_spin_orbit_eV": 2.49, "dimensions_of_bonding": 3, "is_polar": false, "nearest_neighbours_Å": {"Fe–F": 1.76, "Fr–F": 3.16}, "neighbours": {"Fr": "12 F (6 at 3.16 and 6 at 3.31 Å)", "Fe": "6 F at 1.76 Å [FeF₆ octahedron]", "F": "1 Fe at 1.76 Å and 2 Fr at 3.16 and 3.31 Å"}, "lowest_mixture_of_other_formulas": [{"formula": "FrFeF5", "space_group": "Immm", "share_of_atoms": 0.875, "formation_energy_eV_per_atom": -2.491, "structure_is_by_analogy": true}, {"formula": "F2", "share_of_atoms": 0.125}], "energy_above_that_mixture_meV_per_atom": -70}, "notes_on_the_results": {"notes": ["The lowest orders that were compared lie within 1 meV per magnetic atom of each other, so in this method the crystal would order only below about 10 K, if at all, unless other pairs of spins couple more strongly.", "The relaxed crystal is itself among the listed phases, one built by analogy with a form of CsRuF₆.", "Occupations of the d shells' natural orbitals, out of 1 for each spin, with U = 2.5 eV on Fe: Fe, majority 0.99 × 3, 0.59 × 2 and minority 0.40 × 2, 0.23 × 3."]}, "run_times": {"relaxation_and_ground_state": ["r²SCAN+U single point, 13 runs: from 7 s (8 atoms, 54 k-points, light settings) to 36 s (8 atoms, 7×7×7 k-mesh, spin-polarised) on 4 vCPUs (AMD EPYC), summing to 4.0 min.", "r²SCAN+U single point, 3 runs (16 atoms, spin-polarised): from 14 s (64 k-points, light settings) to 17 s (175 k-points) on 16 vCPUs (AMD EPYC), summing to 46 s.", "r²SCAN+U relaxation (8 atoms, 80 k-points, spin-polarised, 5 steps): 47 s on 4 vCPUs (AMD EPYC).", "r²SCAN+U single point with band energies, 3 runs (16 atoms, 175 k-points, spin-polarised): from 17 s (bands at 22 k-points) to 22 s (bands at 50 k-points) on 16 vCPUs (AMD EPYC), summing to 60 s.", "r²SCAN+U single point with band energies (16 atoms, 3×3×3 k-mesh, bands at 9 k-points, spin-polarised): 25 s on 4 vCPUs (AMD EPYC).", "r²SCAN+U+SOC single point with band energies, 2 runs (16 atoms, 3×3×3 k-mesh): 74 s (bands at 9 k-points) and 4.2 min (with a search for the band edges over many further k-points) on 16 vCPUs (AMD EPYC).", "Together these used 2.3 vCPU-hours."]}}